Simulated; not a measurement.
{"guest": "S", "face": "Ru(0001)", "about": "S on the face and between the atoms under it. That bears on whether it gathers at the face of a growing film of Ru, or is buried in it. The face was cut from the crystal with a = 2.71, c = 4.28 Å.", "coverage": "1 S atom in the cell, or 1.7 on each nm²", "method": "Plane-wave PAW DFT in VASP 6.6.1, with its usual datasets at 450 eV. rev-vdW-DF2 made the structures, from the proposals of the learned potential PET-MAD. RPBE, BEEF-vdW and r²SCAN+rVV10 are single points on those, with all lengths scaled to each one's own lattice. The face is an ideal one, in a small cell with no other defect, and energies are electronic unless they say otherwise. The slab is Ru54, 10.6 Å thick with its lowest 18 atoms held, in a cell of 0.57 nm² by 24.2 Å. Its k-mesh is 3×3 for structures and 4×4 shifted for energies, which are extrapolated from a Gaussian smearing of 0.2 eV, and have a dipole correction. The slab's runs have no spin, and each state was tested for a magnet from one start in rev-vdW-DF2. Against rev-vdW-DF2's, lengths are +0.9% in RPBE, +0.8% in BEEF-vdW, -0.3% in r²SCAN+rVV10. A depth is measured from the surface that a ball of radius 4 Å traces as it rolls over the film's nuclei. An atom is on the face where that is negative, shallow down to 2.15 Å, and deep from there to 4.3 Å.", "search": "PET-MAD relaxed 46 starts of the atom, on the face and under it, and found 8 minima that leave the other atoms on their sites. DFT relaxed the lowest few of each zone, and also started in up to three shallow holes where PET-MAD has no minimum. A zone's state is the lowest that ended there. Any structure in which whole planes of the film had slid was set aside, even if lower, since these values are for the unfaulted film. PET-MAD then tried 96 bands between near minima, and 48 pushes of the atom. A top is the highest saddle that DFT converged on the lowest route that was found between two states, and was followed down on both sides. A route may begin at any site on the face whose depth is less than −0.8 Å, since moves along the face are taken to be easier. A lower state or route may exist, and a hop this near the face needn't have the bulk's barrier.", "known_errors": ["Our check against measurements, mostly quoted ones, had only lone atoms in pure metals, with no halogen and only two on a lattice site. It added the interstitials' zero-point energies. For the deepest H's energy against the enthalpy of solution in the bulk, in 14 cases (H), rev-vdW-DF2 was off by a mean 0.11 eV (24% of their mean size), and by 21% in the changes between them, which met our mark. The first figure is 42% in RPBE, 52% in BEEF-vdW and 23% in r²SCAN+rVV10. For the face's state against the deepest, beside the enthalpy of segregation, in 15 cases (C, S, Si and H), rev-vdW-DF2 was off by a mean 0.29 eV (23% of their mean size), and by 56% in the changes between them, which missed our mark. The first figure is 25% in RPBE, 25% in BEEF-vdW and 30% in r²SCAN+rVV10. Those on a lattice site were off by 0.70 eV (50%) and 0.75 eV (79%), against measurements that we had marked beforehand as weak.", "For the barriers against measured ones, most of which are of diffusion in the bulk and were set beside the inner hop's, in 15 cases (C, H, N and O), rev-vdW-DF2 was off by a mean 0.24 eV (18% of their mean size), and by 34% in the changes between them, which missed our mark. The first figure is 17% in RPBE, 19% in BEEF-vdW and 19% in r²SCAN+rVV10.", "In random samples, the differences between a case's states and tops moved by a mean 0.01 eV (1% of their mean size) and at most 0.10 eV, in 174 cases, with two more k-points each way in rev-vdW-DF2. Lone atoms' formation energies then moved by a mean 0.01 eV (1% of their mean size) and at most 0.14 eV, in 171 cases. The Bader charges' grid wasn't tested.", "Our DFT code, a second code with its own datasets, differed on the energies between states and tops by a mean 0.02 eV (1% of their mean size) and at most 0.14 eV, in 122 cases, and in r²SCAN+rVV10 by a mean 0.02 eV (1% of their mean size) and at most 0.15 eV, in 122 cases. It didn't repeat the formation energies.", "On lattice sites, a larger slab moved those differences in rev-vdW-DF2 by a mean 0.11 eV (13% of their mean size) and at most 0.53 eV, in 18 cases, and the formation energies by a mean 0.09 eV (5% of their mean size) and at most 0.59 eV, in 20 cases.", "Between the atoms, a larger slab moved those differences in rev-vdW-DF2 by a mean 0.08 eV (4% of their mean size) and at most 0.37 eV, in 9 cases, and the formation energies by a mean 0.05 eV (4% of their mean size) and at most 0.20 eV, in 9 cases.", "With three times the starts, on the same potential, 1 of 119 states and 1 of 15 tops were new or over 0.05 eV lower."], "states": {"on the face": {"formation_energy_eV": {"from": "H2S less H2, in the gas", "rev-vdW-DF2": -2.67, "RPBE": -2.13, "BEEF-vdW": -2.42, "r²SCAN+rVV10": -2.73, "range": "0.60 eV, 24% of their mean size", "signs": "agree"}, "in_rev-vdW-DF2": {"depth_Å": -2.0, "height_over_the_clean_face's_outermost_atoms_Å": 1.7, "nearest_neighbours_Å": {"Ru": [2.32, 2.32, 2.32]}, "bader_charge_e": -0.41, "largest_move_of_a_film_atom_Å": 0.08, "strain_energy_of_the_film_without_its_guests_on_the_structures_mesh_eV": 0.13, "wavenumbers_cm-1": "218 225 335", "it_and_its_neighbours_Å": "S 0.00 0.00 1.70; Ru 0.00 1.62 0.05; Ru -1.41 -0.81 0.05; Ru 1.41 -0.81 0.05"}}, "shallow": "No minimum was found that leaves the other atoms on their sites. DFT's starts there ended 3 with one of the film's atoms moved by over 1.5 Å. The lowest structure at that depth, with one of the film's atoms moved by over 1.5 Å, lies +3.12 eV from the state on the face, in rev-vdW-DF2 on the structures' mesh.", "deep": {"formation_energy_eV": {"from": "H2S less H2, in the gas", "rev-vdW-DF2": 4.07, "RPBE": 4.33, "BEEF-vdW": 3.93, "r²SCAN+rVV10": 4.24, "range": "0.40 eV, 10% of their mean size", "signs": "agree"}, "energy_over_that_on_the_face_eV": {"rev-vdW-DF2": 6.74, "RPBE": 6.47, "BEEF-vdW": 6.35, "r²SCAN+rVV10": 6.97, "range": "0.62 eV, 9% of their mean size", "signs": "agree"}, "in_rev-vdW-DF2": {"depth_Å": 2.82, "height_over_the_clean_face's_outermost_atoms_Å": -2.98, "nearest_neighbours_Å": {"Ru": [2.13, 2.13, 2.14, 2.16, 2.16, 2.16]}, "bader_charge_e": -0.42, "largest_move_of_a_film_atom_Å": 0.33, "strain_energy_of_the_film_without_its_guests_on_the_structures_mesh_eV": 3.23, "wavenumbers_cm-1": "435 471 473", "it_and_its_neighbours_Å": "S 0.00 0.00 -2.98; Ru 0.00 1.79 -1.82; Ru -1.55 -0.90 -1.81; Ru 1.55 -0.89 -1.82; Ru -1.50 0.87 -4.26; Ru 0.00 -1.74 -4.26; Ru 1.51 0.87 -4.26"}}}, "barriers": {"rates": "By transition-state theory for one atom, at kT/h over the highest in free energy of the top and the two states, with no tunnelling or count of equivalent paths. Only that atom vibrates, harmonically and as in rev-vdW-DF2, with modes under 50 cm⁻¹ raised to that. At a top it has the two modes across its own motion.", "°C": [200, 300, 400], "from the face to the deep state": {"route": "PET-MAD's route has 4 saddles, of which DFT tried the highest 3. DFT tried the tops of 3 routes.", "inward": {"barrier_eV": {"rev-vdW-DF2": 6.83, "RPBE": 6.57, "BEEF-vdW": 6.45, "r²SCAN+rVV10": 7.08, "range": "0.63 eV, 9% of their mean size"}, "rev-vdW-DF2_zero_point_change_to_the_top_eV": 0.01, "rev-vdW-DF2_prefactor_at_300_°C_per_s": "2.7e+12", "log10_rate_constant_per_s": {"rev-vdW-DF2": [-60.4, -47.7, -38.8], "RPBE": [-57.6, -45.4, -36.8], "BEEF-vdW": [-56.3, -44.3, -35.9], "r²SCAN+rVV10": [-63.1, -49.9, -40.6], "range": [6.8, 5.6, 4.7]}}, "outward": {"no_single_barrier_or_rate": "In rev-vdW-DF2 on the structures' mesh, the route passes a minimum 0.88 eV under this state, at a depth of 2.3 Å, from which it has to climb 0.94 eV. That minimum would hold the atom, and the top's height wouldn't give the time that this way takes.", "top_over_this_state_eV": {"rev-vdW-DF2": 0.09, "RPBE": 0.1, "BEEF-vdW": 0.1, "r²SCAN+rVV10": 0.11, "range": "0.02 eV, of values near zero"}}, "top_in_rev-vdW-DF2": {"depth_Å": 2.72, "height_over_the_clean_face's_outermost_atoms_Å": -2.82, "nearest_neighbours_Å": {"Ru": [2.11, 2.15, 2.15, 2.16, 2.16, 2.34]}, "bader_charge_e": -0.41, "largest_move_of_a_film_atom_Å": 0.64, "strain_energy_of_the_film_without_its_guests_on_the_structures_mesh_eV": 3.91, "wavenumbers_cm-1": "440 457", "it_and_its_neighbours_Å": "S 0.00 0.00 -2.82; Ru 1.48 -0.85 -1.58; Ru -1.77 -0.73 -1.84; Ru -0.26 1.90 -1.84; Ru 1.19 1.05 -4.29; Ru -0.32 -1.56 -4.29; Ru -1.64 0.95 -4.20"}, "minima_on_its_two_sides_in_rev-vdW-DF2": {"outer": {"is": "with one of the film's atoms moved by over 1.5 Å", "depth_Å": 2.28, "eV_against_the_top_on_the_structures_mesh": -0.98}, "inner": {"is": "deep", "depth_Å": 2.83, "eV_against_the_top_on_the_structures_mesh": -0.11}}}}, "doubts": ["Some of these results are doubtful; see the notes after them."], "notes_on_the_results": {"doubts": ["The deep state isn't the lowest that was found. A structure with one of the film's atoms moved by over 1.5 Å lies 0.88 eV lower, in rev-vdW-DF2 on the structures' mesh, and such structures weren't sought for themselves."]}, "run_times": ["rev-vdW-DF2 single points on a crystal at several volumes in VASP (2 atoms): 370 s on 16 vCPUs (AMD EPYC).", "RPBE single points on a crystal at several volumes in VASP (2 atoms): 45 s on 16 vCPUs (AMD EPYC).", "BEEF-vdW single points on a crystal at several volumes in VASP (2 atoms): 384 s on 16 vCPUs (AMD EPYC).", "r²SCAN+rVV10 single points on a crystal at several volumes in VASP (2 atoms): 132 s on 16 vCPUs (AMD EPYC).", "a search with the learned potential PET-MAD, 5 runs (54 to 55 atoms): 19 to 6,970 s each on 16 vCPUs (AMD EPYC).", "rev-vdW-DF2 relaxation of a slab in VASP, with the learned potential PET-MAD choosing the steps, 11 runs (54 to 55 atoms): 943 to 2,442 s each on 16 vCPUs (AMD EPYC, Intel Xeon).", "rev-vdW-DF2 single point on a slab in VASP, with Bader's charges by critic2, 5 runs (54 to 55 atoms): 633 to 865 s each on 16 vCPUs (AMD EPYC).", "RPBE, BEEF-vdW and r²SCAN+rVV10 single points on a slab in VASP, 4 runs (54 to 55 atoms): 3,623 to 5,134 s each on 16 vCPUs (AMD EPYC, Intel Xeon).", "rev-vdW-DF2 test for spin in VASP (54 atoms): 2,623 s on 16 vCPUs (AMD EPYC).", "rev-vdW-DF2 test for spin, force constants of a guest, and single point without it in VASP, 3 runs (55 atoms): 2,359 to 3,305 s each on 16 vCPUs (AMD EPYC).", "rev-vdW-DF2 search for a saddle in VASP, with the learned potential PET-MAD choosing the steps, 5 runs (55 atoms): 1,918 to 2,559 s each on 16 vCPUs (AMD EPYC, Intel Xeon).", "rev-vdW-DF2 relaxations from a saddle's two sides in VASP, with the learned potential PET-MAD choosing the steps (55 atoms): 3,117 s on 16 vCPUs (Intel Xeon).", "rev-vdW-DF2 relaxation of a molecule, and its single points in four functionals, in VASP, 2 runs (2 to 3 atoms): 132 to 206 s each on 16 vCPUs (AMD EPYC)."]}